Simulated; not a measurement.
{"formula": "SrInBi", "space_group": "P3m1", "property": "refractive index and optical absorption", "method": {"name": "r²SCAN+rVV10 by independent particles, moved to HSE06's gap, without excitons, local fields, phonons or spin–orbit coupling", "program": "dft", "known_error": "In our test on PbTe, whose gap spin–orbit coupling nearly closes, this method falsely made it a solar cell of 28% efficiency."}, "notes": ["Coordinates of k are in the reciprocal axes of the conventional cell.", "The remaining notes are on the crystal's structure and ground state.", "Without spin–orbit coupling, the gap in r²SCAN+rVV10 of a compound of Pb, Bi or Po can be far wider than the real one, as it is in PbTe and Bi₂Te₃.", "With spin–orbit coupling a gap in r²SCAN+rVV10 is usually too narrow, so it needn't be nearer the real one than the gap without."], "caution": "Some of these results are doubtful; see the notes after them.", "structure": {"cell": {"a": 4.722, "c": 5.347}, "sites": [["Sr", "1a", 0, 0, 0], ["In", "1b", "1/3", "2/3", 0.3737], ["Bi", "1c", "2/3", "1/3", 0.6214]], "relaxed_in": "r²SCAN+rVV10", "starting_structure": "a calculated one from the Alexandria database"}, "values": {"refractive_index_at_long_wavelengths": 4.64, "electronic_permittivity": 21.5, "refractive_index_at_589_nm": 4.48, "refractive_index_at_589_nm_by_polarisation": {"across c": 4.63, "along c": 4.16}, "birefringence_at_long_wavelengths": 0.584, "birefringence_at_589_nm": 0.472, "abbe_number": null, "onset_of_direct_absorption_at_1_per_μm_eV": 0.66, "onset_above_band_gap_eV": 0.39, "onset_of_direct_absorption_at_10_per_μm_eV": 0.74, "direct_absorption_at_589_nm_per_μm": 44, "efficiency_of_an_ideal_solar_cell_0.5_μm_thick_by_direct_absorption_percent": 3.2}, "ground_state": {"method": "r²SCAN+rVV10", "program": "dft", "energy_above_hull_meV_per_atom": 89, "magnetic_order": "none"}, "notes_on_the_results": {"notes": ["Spin–orbit coupling takes much of HSE06's gap, so this spectrum, which lacks it, may be far from the real one.", "Every transition is moved up by 0.05 eV, which makes the least direct gap 0.66 eV, as in HSE06. The band gap in HSE06 is 0.27 eV, and without phonons nothing is absorbed between the two.", "The transition across r²SCAN+rVV10's least direct gap, at a point near k = (0.13, 0, 0.36), is allowed: its Kane energy 2|p|²/m is 2.93 eV, as a mean over polarisations.", "Up to 8 eV, the mean ε₂, smoothed by 0.1 eV, has peaks of 15 at 0.9 eV and 24 at 3.0 eV.", "Light of 589 nm lies above the direct gap, so the index there is the real part of a complex one, which we haven't tested and which can change fast with the wavelength. The mean index doesn't rise from 656 nm to 486, where it is 4.73 and 3.91, so it has no Abbe number.", "Sunlight (AM1.5G) offers 69.0 mA/cm² above the band gap of 0.27 eV, of which a film 500 nm thick on a mirror, with no reflection at its front, absorbs 61.1 by direct transitions. With only the radiative loss of a perfect absorber with that gap, a film's efficiency would be 3.2%.", "Spin–orbit coupling, which is left out, leaves little or no band gap, and may move the onsets too. A solar cell's efficiency could be far from this one.", "The onsets share the error of HSE06's gap. In our tests on 27 semiconductors to which it gave under 1 eV, HSE06 missed the measured gap by 0.2 eV on average.", "The remaining notes are on the crystal's structure and ground state.", "Another structure of this formula, one from Alexandria in space group Pnma, lies 73 meV per atom below the crystal."]}, "run_times": {"this_property": ["HSE06 single point with band energies, 3 runs (3 atoms, 144 k-points): from 14 s (bands at 5 k-points) to 22 s (bands at 11 k-points) on 16 vCPUs (Intel Xeon), summing to 53 s.", "r²SCAN+rVV10 single point with independent-particle optics (3 atoms, 448 k-points, 43 bands, k·p interpolation between the k-points): 18 s on 4 vCPUs (AMD EPYC).", "r²SCAN+rVV10 single point with independent-particle optics (3 atoms, 448 k-points, 1 k-point for the optics, 11 empty bands): 10 s on 4 vCPUs (AMD EPYC).", "Together these used 16 vCPU-minutes."]}}